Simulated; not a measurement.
{"formula": "SrIr2O6", "space_group": "P-31m", "property": "thermal expansion", "method": {"name": "the quasi-harmonic approximation to first order (Grüneisen's relation), by finite displacements in r²SCAN", "program": "The DFT code for the forces and stresses, with our own scripts for the phonons and their sums", "known_error": "In our test of r²SCAN on 31 insulators without moments, mostly simple and all bonded in three dimensions, which left out unsettled results, the mean coefficient near 300 K was typically 9% from the measured one, and nine in ten were within 20%."}, "notes": ["Wavevectors q are in the reciprocal axes of the conventional cell.", "The values leave out spin–orbit coupling.", "The remaining notes are on the crystal's structure and ground state.", "The ground state's two gaps alone don't show whether spin–orbit coupling has inverted the bands.", "With spin–orbit coupling a gap in r²SCAN is usually too narrow, unless the bands are inverted, so it needn't be nearer the real one than the gap without.", "The magnetic orders were compared without spin–orbit coupling, which is strong on Ir, and can change which is lowest.", "r²SCAN can choose the wrong magnetic order, or give one to a crystal that really has none."], "caution": "The crystal's structure or ground state is in some doubt; see the notes after the results.", "structure": {"cell": {"a": 5.247, "c": 5.304}, "sites": [["Sr", "1a", 0, 0, 0], ["Ir", "2d", "1/3", "2/3", 0.5], ["O", "6k", 0.3707, 0, 0.3025]], "relaxed_in": "r²SCAN", "starting_structure": "a calculated one, made by putting other elements into a structure from the Materials Project or the Crystallography Open Database and relaxing it with the learned potential PET-OMat"}, "values": {"mean_linear_expansion_at_300_K_1e-6_per_K": null}, "ground_state": {"method": "r²SCAN", "program": "dft", "energy_above_hull_meV_per_atom": 13, "magnetic_order": "antiferromagnetic", "kind_of_order_is_decided_in_this_method": false}, "notes_on_the_results": {"notes": ["The expansion isn't settled, since its modes vary too much over the zone: a set of wavevectors and a finer one give mean linear coefficients of 3.3 and 4.3 × 10⁻⁶/K, and differ by up to 2.7 along an axis. The numbers that follow may be far off, and aren't counted as results. The phonons are frozen waves at 2 special wavevectors, in supercells of up to 36 atoms, with the crystal pulled and pushed by up to 0.8%. As a check, a set that samples the zone more coarsely (one special wavevector, in a supercell of 18 atoms) gives a mean coefficient of 3.3 × 10⁻⁶/K and a mean Grüneisen parameter of 0.41, both at 300 K. Along an axis the two sets' coefficients differ by up to 2.7 × 10⁻⁶/K. Both sets were chosen by the learned potential PET-OMat, which gives 6.7 × 10⁻⁶/K for the mean coefficient at 300 K, on a structure that the potential relaxed and DFT didn't.", "At 300 K the mean linear coefficient is 4.3 × 10⁻⁶/K: 3.0 across c and 7.0 along c. The mean coefficient is 3.3 at 200 K, 4.9 at 400 K, 5.2 at 500 K, 5.5 at 700 K, 5.7 at 1000 K and 5.8 at 1300 K, and averages 5.3 from 300 to 1000 K. The modes and the stiffness are kept as at 0 K, so above 300 K a real crystal's coefficient usually rises further than these do. At 100 K these wavevectors give 1.8, which may be far off, since they stand poorly for the lowest modes.", "At 300 K the coefficient is the mean Grüneisen parameter, 0.53, times the heat capacity, 2.24 J/(K cm³), over three times the bulk modulus, 91.8 GPa by Reuss's bound, all at the volume that zero-point motion gives at 0 K. The first two multiply to the thermal pressure coefficient, by which the pressure rises at fixed volume: 1.19 MPa/K. The full quasi-harmonic approximation, which lets the crystal soften as it swells and here, as a simplification, takes each frequency as a straight line in the strain, gives 4.4 × 10⁻⁶/K, and in insulators tends to overshoot.", "The lowest third of the modes, at 128 cm⁻¹ on average and with 48% of their kinetic energy on Ir, have a Grüneisen parameter of 0.63, and add 2.1 × 10⁻⁶/K to the mean coefficient. For the middle third (354 cm⁻¹, 86% on O) those are 0.30 and 0.8, and for the highest (589 cm⁻¹, 95% on O) 0.70 and 1.3. In the coarser set of wavevectors the parameters differ from these by up to 0.25, and the frequencies by up to 2%. Modes with a negative Grüneisen parameter cancel 17% of what the rest adds. In the coarser set that share is 40%.", "If the cell were held, the thermal pressure would grow by 1.45 across c and 1.10 along c, in MPa/K. The compliances that turn that into strain, at the volume of 0 K, are S₁₁ + S₁₂ = 4.12, S₁₃ = −2.73 and S₃₃ = 13.6 per TPa.", "Zero-point motion changes the static crystal's volume by +0.49%, and warming to 300 K by a further +0.21%, which makes 14.15 Å³ per atom. That takes the bulk modulus from the static crystal's 93.9 GPa to 91.1. The heat capacity at 300 K is 19.0 J/(K·mol of atoms) at constant volume, and 19.0 at constant pressure.", "The calculated modes' frequencies follow, in cm⁻¹ at the volume of 0 K, with each one's Grüneisen parameter under an even pressure in brackets. At q = (1/4, 0, 1/2), which stands for 50.0% of the zone: 55 (−0.36), 61 (−0.47), 84 (−0.01), 110 (2.89), 114 (2.68), 143 (−0.12), 156 (2.55), 209 (−0.41), 220 (−0.08), 237 (0.54), 250 (0.16), 272 (0.14), 309 (−0.13), 313 (−0.07), 349 (−0.12), 456 (0.91), 475 (0.79), 514 (0.79), 527 (0.91), 554 (0.85), 573 (0.78), 574 (0.74), 594 (0.48), 602 (0.64), 612 (0.60), 634 (0.65), 643 (0.60). At q = (1/2, −1/4, 1/2), which stands for 50.0% of the zone: 63 (−1.75), 80 (−0.54), 98 (0.44), 103 (0.68), 122 (1.64), 122 (1.76), 159 (1.93), 189 (0.46), 214 (−0.02), 244 (0.68), 258 (−0.15), 272 (0.35), 295 (−0.10), 319 (0.02), 346 (−0.19), 463 (0.83), 503 (0.85), 504 (0.72), 547 (0.82), 551 (0.69), 561 (0.71), 572 (0.82), 586 (0.65), 591 (0.67), 595 (0.76), 634 (0.55), 649 (0.63).", "In DFT the crystal has no imaginary mode at the wavevectors that were calculated for these numbers, near the volume that zero-point motion gives it. It is stable throughout the zone in the learned potential PET-OMat, on a structure that the potential relaxed and DFT didn't. Left out are defects, melting and other changes of phase, and any anharmonicity beyond the modes' shift with strain. The spins are held in their order of 0 K at every temperature, so the change of volume as that order is lost, as in Invar, is left out too, as is their heat capacity. Heat's excitation of an ion's low-lying d or f levels isn't calculated, so where such levels are unequally filled the axes can be far off.", "A separate calculation of its harmonic spectrum, by frozen waves, found no imaginary mode at its own wavevectors.", "The remaining notes are on the crystal's structure and ground state.", "The magnetic order is undecided, since the states that were compared may fill their orbitals differently.", "In its magnetic order, a distortion strains the crystal by up to 1.7% and shifts atoms by up to 0.04 Å, which is averaged out in the structure that is given.", "Without a U, the gap in r²SCAN of a compound with moments on an open d shell can be several times too narrow.", "By the formula's charges, its Ir has four 5d electrons, and in an octahedron spin–orbit coupling usually leaves such an ion with no moment (J = 0). So the real crystal may well have no moments on Ir, and no order of them. In our tests K₂OsBr₆ and Ba₂YIrO₆ kept their moments even with the coupling, though both are really non-magnetic (Warzanowski et al., doi:10.1103/PhysRevB.108.125120, 2023; and Hammerath et al., arXiv:1707.06027, 2017)."]}, "run_times": {"this_property": ["The learned potential PET-OMat, relaxation, and quasi-harmonic phonons in supercells (9-atom unit cell): 2.5 min on 4 vCPUs (AMD EPYC).", "r²SCAN single point, 122 runs (spin-polarised): from 10 s (18 atoms, 192 k-points) to 3.2 min (36 atoms, 112 k-points) on 16 vCPUs, summing to 2.3 h.", "Together these used 37 vCPU-hours."]}}